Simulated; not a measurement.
{"formula": "Tl2Pd3(P2O7)2", "space_group": "Imma", "property": "refractive index and optical absorption", "method": {"name": "r²SCAN by independent particles, moved to HSE06's gap, without excitons, local fields, phonons or spin–orbit coupling", "program": "dft", "known_error": "In our tests on 54 crystals with direct gaps over 1.2 eV, it missed the refractive index measured below the gap by 3% on average, while Abbe numbers were about a quarter too high, and absorption near the edge was often only half the measured."}, "notes": ["If p, d or f levels of Tl form a band edge, spin–orbit coupling mixes them, which can brighten a weak or forbidden transition, though not one that parity forbids, and can shrink the spread between polarisations.", "If this gap lies between the filled and the empty d levels of Pd, excitations within that shell can absorb light far below it.", "The onsets share the error of HSE06's gap. We have no test on such crystals, and in our tests on nine compounds of Pd, Pt or Ir without moments, none an oxide, fluoride or chloride, HSE06 missed the measured gap by 0.3 eV on average, either way.", "The remaining notes are on the crystal's structure and ground state.", "In our tests on compounds of Rh, Ir, Pd, Pt or Au with oxygen or a halogen, the gap in r²SCAN was typically 30 to 50% narrower than HSE06's, which may itself be too wide."], "values": {"refractive_index_at_long_wavelengths": 1.84, "electronic_permittivity": 3.39, "refractive_index_at_589_nm": 1.89, "refractive_index_at_589_nm_by_polarisation": {"along a": 1.91, "along b": 1.89, "along c": 1.86}, "birefringence_at_long_wavelengths": 0.033, "birefringence_at_589_nm": 0.047, "abbe_number": 25, "onset_of_direct_absorption_at_1_per_μm_eV": 3.67, "onset_above_band_gap_eV": 0.28, "onset_of_direct_absorption_at_10_per_μm_eV": 4.1, "direct_absorption_at_589_nm_per_μm": 0, "efficiency_of_an_ideal_solar_cell_0.5_μm_thick_by_direct_absorption_percent": 0.9}, "structure": {"cell": {"a": 10.011, "b": 14.091, "c": 10.034}, "sites": [["Tl", "8h", 0, 0.0258, 0.3116], ["Pd", "4a", 0, 0, 0], ["Pd", "4c", 0.25, 0.25, 0.25], ["Pd", "4e", 0, 0.25, 0.55], ["P", "16j", 0.2187, 0.1495, 0.978], ["O", "8i", 0.1682, 0.25, 0.9209], ["O", "16j", 0.1324, 0.142, 0.5545], ["O", "16j", 0.1426, 0.0733, 0.9028], ["O", "16j", 0.1867, 0.1465, 0.1269]], "relaxed_in": "r²SCAN", "starting_structure": "a calculated one from the Materials Project"}, "ground_state": {"method": "r²SCAN", "program": "dft", "energy_above_hull_meV_per_atom": 0, "magnetic_order": "none"}, "notes_on_the_results": {"notes": ["Every transition is moved up by 1.66 eV, which makes the least direct gap 3.46 eV, as in HSE06. The band gap in HSE06 is 3.39 eV, and without phonons nothing is absorbed between the two.", "The transition across r²SCAN's least direct gap, at Γ, is forbidden or nearly so: its Kane energy 2|p|²/m is under 0.01 eV. The first transition at that point whose mean Kane energy is 1 eV or more lies 2.83 eV higher.", "Some polarisation reaches 1 per μm at 3.53 eV, and at 4.01 eV all of them do, a spread of 0.48 eV. By axis, it is first reached at 3.58 eV along a, 3.53 eV along b and 4.01 eV along c. In between, the strongest absorption falls back to 0.96 per μm, at 3.57 eV.", "Up to 10 eV, the mean ε₂, smoothed by 0.1 eV, has peaks of 1.3 at 4.3 eV, 4.1 at 6.5 eV, 3.1 at 7.9 eV and 3.4 at 9.2 eV."]}, "run_times": {"this_property": ["HSE06 single point with band energies (46 atoms, 16 k-points, bands at 4 k-points): 49 s on 32 vCPUs (AMD EPYC).", "r²SCAN single point with independent-particle optics (46 atoms, 3×3×3 k-mesh, 360 bands, k·p interpolation between the k-points): 75 s on 16 vCPUs (AMD EPYC).", "r²SCAN single point with independent-particle optics (46 atoms, 3×3×3 k-mesh, 1 k-point for the optics, 97 empty bands): 28 s on 16 vCPUs (AMD EPYC).", "Together these used 54 vCPU-minutes."]}}